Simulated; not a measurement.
{"formula": "HfSbTe4", "space_group": "C2/m", "property": "one free layer's structure and bands, and the energy to peel it off the crystal", "method": {"name": "r²SCAN+rVV10", "program": "dft", "known_error": "In our tests its exfoliation energies lay within the wide scatter of measurements for three crystals and 35% under the one measurement for a fourth, and of gapless layers only graphene has been compared, whose work function it put 0.3 eV too low."}, "notes": ["The layer's values leave out spin–orbit coupling.", "The shortest contact between the crystal's layers is Te–Te.", "The layer was relaxed with about 14 Å of vacuum between its images, keeping its symmetry, and wasn't tested for distortions or unstable vibrations. Its cell is converged to about 0.3% by its stress, with any steps made between relaxations in fixed cells.", "The space group and the ground state are the bulk crystal's, as are the sizes of the errors in the later notes, though their warnings about the method hold for the layer too."], "structure": {"free_layer": {"layer_group_in_its_standard_setting": "p2/m11", "cell": {"a": 3.95, "b": 7.315, "gamma": 90.0}, "columns": ["element", "x", "y", "height_Å"], "atoms": [["Hf", 0.0, 0.0, 0.0], ["Sb", 0.5, 0.5, 0.0], ["Te", 0.0, 0.3131, -1.76], ["Te", 0.5, 0.8372, -1.732], ["Te", 0.5, 0.1628, 1.732], ["Te", 0.0, 0.6869, 1.76]], "relaxed_in": "r²SCAN+rVV10"}, "bulk_crystal": {"cell": {"a": 15.027, "b": 3.965, "c": 7.371, "beta": 119.31}, "sites": [["Hf", "2a", 0, 0, 0], ["Sb", "2d", 0, 0.5, 0.5], ["Te", "4i", 0.1352, 0, 0.8218], ["Te", "4i", 0.3699, 0, 0.7075]], "relaxed_in": "r²SCAN+rVV10", "starting_structure": "a calculated one from the Alexandria database"}}, "values": {"exfoliation_energy_meV_per_Å2": 19.5, "exfoliation_energy_meV_per_atom": 95, "layer_band_gap_eV": 0.0, "layer_states_at_fermi_level_per_eV_per_atom": 0.43, "layer_work_function_eV": 5.35, "layer_magnetic_order": "none", "layer_thickness_between_outermost_nuclei_Å": 3.52, "layer_strain_when_freed_percent": {"least": -0.8, "greatest": -0.4}, "layer_spacing_in_the_crystal_Å": 6.55, "shortest_contact_between_layers_Å": 3.72}, "ground_state": {"method": "r²SCAN+rVV10", "program": "dft", "energy_above_hull_meV_per_atom": 54, "magnetic_order": "none"}, "run_times": {"this_property": ["r²SCAN+rVV10 single point, 12 runs (6 atoms): from 20 s (112 k-points, spin-polarised, cell with vacuum) to 32 s (1,120 k-points) on 16 vCPUs, summing to 5.4 min.", "r²SCAN+rVV10 single point, 2 runs (6 atoms, 112 k-points, cell with vacuum): 21 to 23 s each on 4 vCPUs (AMD EPYC).", "r²SCAN+rVV10 relaxation in a fixed cell, 4 runs (6 atoms, 112 k-points, cell with vacuum): from 15 s (4 steps) to 17 s (5 steps) on 16 vCPUs (AMD EPYC), summing to 63 s.", "r²SCAN+rVV10 single point with band energies (6 atoms, 112 k-points, bands at 139 k-points, cell with vacuum): 17 s on 16 vCPUs (Intel Xeon).", "Together these used 1.8 vCPU-hours."]}}